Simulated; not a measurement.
{"formula": "In2S3", "space_group": "Cc", "property": "orbital make-up of the electronic states", "method": {"name": "r²SCAN+rVV10, with Löwdin's projections of the states", "program": "our DFT code", "known_error": "In our tests on 61 crystals, our DFT code and VASP agreed within 0.05 eV on a centre and 1 point on a share nine times in ten, but another choice of orbitals often changes a share by 10 to 60% of itself, and typically moves a centre by 0.1 eV, or by 0.3 for an early metal's d and 0.7 for a metal's p."}, "notes": ["Our DFT code projects the states on free atoms' orbitals, made orthogonal by Löwdin's method, and our own script averages over energy, so counts and shares are approximate.", "A shell's centre is the mean energy of the middle 80% of its filled states, over all its element's atoms, and its marks are the means around their 10% and 90% points. Its count includes its share of the bonds, so a formally empty shell has one too.", "Energies are from the valence-band top, and states are counted down to −17 eV. A shell may have gaps between its marks, so its centre is a mean and needn't be a level. Weight in a distant band can pull a mark far out, and the centre too.", "The shares of the highest filled and the lowest empty state are means over any states that are degenerate with them. Those within 0.3 eV can differ, since a flatter band nearby can outweigh that state.", "The rest of the states lies in shells that aren't named, such as most elements' outer s, or in no orbital, as between the atoms.", "These states are calculated without spin–orbit coupling, which would split In 5p.", "The remaining notes are on the crystal's structure and ground state.", "The gap in r²SCAN+rVV10 is typically 20 to 30% too narrow, by our tests."], "structure": {"cell": {"a": 6.851, "b": 11.776, "c": 6.816, "beta": 109.52}, "sites": [["In", "4a", 0, 0.083, 0], ["In", "4a", 0.0281, 0.2594, 0.5038], ["S", "4a", 0.1298, 0.4236, 0.354], ["S", "4a", 0.1426, 0.2602, 0.8926], ["S", "4a", 0.167, 0.0824, 0.3885]], "relaxed_in": "r²SCAN+rVV10", "starting_structure": "a calculated one from the Alexandria database"}, "values": {"filled_shells": {"In 5s": {"electrons_per_atom": 0.9, "centre_eV": -6.29, "lower_mark_eV": -12.7, "upper_mark_eV": -3.7}, "In 5p": {"electrons_per_atom": 1.5, "centre_eV": null, "lower_mark_eV": null, "upper_mark_eV": -1.7}, "S 3p": {"electrons_per_atom": 4.6, "centre_eV": -2.36, "lower_mark_eV": -5.2, "upper_mark_eV": -0.6}}, "shares_within_0.3_eV_of_the_valence_band_top_percent": {"S 3p": 94, "In 5p": 3, "In 5s": 1, "the rest": 3}, "shares_within_0.3_eV_of_the_conduction_band_bottom_percent": {"In 5s": 46, "S 3p": 34, "In 5p": 3, "the rest": 17}, "shares_of_the_highest_filled_state_percent": {"S 3p": 96, "In 5p": 2, "the rest": 2}, "shares_of_the_lowest_empty_state_percent": {"In 5s": 50, "S 3p": 30, "In 5p": 1, "the rest": 18}}, "ground_state": {"method": "r²SCAN+rVV10", "program": "our DFT code", "energy_above_hull_meV_per_atom": 67, "magnetic_order": "none"}, "notes_on_the_results": {"notes": ["Part of In 5p lies far down, among the s bands, which pull its lower mark down to −12.7 eV, and can pull its centre too, which comes out at −5.55 eV, so neither is given as a value.", "The remaining notes are on the crystal's structure and ground state.", "The crystal lies 67 meV per atom above another structure of this formula, a measured one (COD 4000813) in space group I4_1/amd."]}, "run_times": {"this_property": ["Our DFT code, r²SCAN+rVV10 single point with density of states (10 atoms, 100 k-points, 900-point k-mesh for the density of states): 41 s on 16 vCPUs (AMD EPYC)."]}}